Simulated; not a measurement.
{"formula": "Mg4ZnSe5", "space_group": "R3m", "property": "point defect", "of": {"defect": "F on Se's site", "site": ["Se", "3a", 0, 0, 0.7514]}, "method": {"name": "r²SCAN+rVV10 supercell at one k-point, searched from several starting structures in PBEsol, corrected for its size, and set against HSE06's band edges", "program": "VASP 6.6.1, with our DFT code for the band edges and the permittivity, and pydefect 0.10.1 for the correction", "known_error": "Twenty donors' levels were 0.15 eV from measured ones on average, but the seven deeper than 0.1 eV were 0.4 off and the worst 1.4; formation energies were 0.5 eV off for Schottky and Frenkel pairs, nearly all in halides, and a like calculation of neutral oxygen vacancies was 0.8 eV off."}, "notes": ["The remaining notes are on the crystal's structure and ground state.", "The gap in r²SCAN+rVV10 is typically 20 to 30% too narrow, by our tests."], "caution": "Some of these results are doubtful; see the notes after them.", "values": {"host_band_gap_eV": 3.05, "stable_charges": null, "transition_levels": [{"charges": "+1/0", "above_valence_band_eV": null, "below_conduction_band_eV": null}, {"charges": "0/-1", "above_valence_band_eV": null, "below_conduction_band_eV": null}], "formation_energy_with_fermi_level_at_valence_band_top_eV": {"+1": -0.27, "0": null, "-1": 4.81}, "formation_energy_with_fermi_level_in_mid_gap_eV": null, "growth_for_these_energies": {"favours_the_defect": "most", "chemical_potentials_from_elements_at_0_K_eV": {"F": -5.16, "Se": -1.66}, "in_equilibrium_with": ["the phases into which the crystal would decompose, in its place", "elemental Zn", "solid MgSe from the Materials Project", "solid ZnSe from the Materials Project", "solid MgF₂ from the Materials Project"]}, "unpaired_electrons": {"+1": 0, "0": 1, "-1": 0}}, "structure": {"cell": {"a": 4.146, "c": 50.966}, "sites": [["Mg", "3a", 0, 0, 0], ["Mg", "3a", 0, 0, 0.1979], ["Mg", "3a", 0, 0, 0.4011], ["Mg", "3a", 0, 0, 0.5989], ["Zn", "3a", 0, 0, 0.7994], ["Se", "3a", 0, 0, 0.1475], ["Se", "3a", 0, 0, 0.3508], ["Se", "3a", 0, 0, 0.5486], ["Se", "3a", 0, 0, 0.7514], ["Se", "3a", 0, 0, 0.9497]], "relaxed_in": "r²SCAN+rVV10", "starting_structure": "a calculated one from the Alexandria database"}, "ground_state": {"method": "r²SCAN+rVV10", "program": "our DFT code", "energy_above_hull_meV_per_atom": 30, "magnetic_order": "none"}, "notes_on_the_results": {"notes": ["Charges from +1 to −1 were calculated, in a supercell of 70 atoms whose images lie 11.0 Å apart. There, at one mean-value k-point, away from Γ, VASP relaxed 14 defect structures with PBEsol, and then, with r²SCAN+rVV10, the best at each charge that the defect held. A relaxation stops, often at its first step in the second functional, once it is predicted to gain under 4 meV more in the first or 8 meV in the second, and that gain is counted. One that runs out of steps may have up to 50 meV left. The size correction (after Kumagai and Oba) uses a static permittivity of 7.0 to 7.3 by axis. Of three sites it is on the one that is lowest at a charge of +1, by 0.56 and 0.57 eV in PBEsol. Its other charges were started only there, and on another site its levels may differ. Of the five sites that Se has, only three were calculated.", "Aligned by the mean electrostatic potential, HSE06's valence-band top lies 0.35 eV below r²SCAN+rVV10's, and its conduction-band bottom 0.16 eV above r²SCAN+rVV10's, whose gap is 2.53 eV with the supercell's settings. Unless it is said below, a deep level stays put while those edges move, so its depth changes by that edge's shift.", "The charges' crossing (+1/−1) lies 2.54 eV above the valence-band top.", "At a charge of +1, it has 3 Mg at 2.11 to 2.14 Å, where Se had 1 Zn at 2.45 Å and 3 Mg at 2.55 Å (of which 1 Zn is now 3.69 Å away), and lies 0.6 Å off the site. At a charge of −1, it has 3 Mg at 2.02 to 2.05 Å, where Se had 1 Zn at 2.45 Å and 3 Mg at 2.55 Å (of which 1 Zn is now 3.04 Å away), and lies 1.2 Å off the site. At a charge of 0 the defect has the localised electron. 38% of its orbital is on one Zn, with 35% in all on three Se and 6% on one F nearby. The Zn's 3 bonds to Se, of 2.41 Å, lengthen by 0.14 Å. The Zn moves 0.72 Å relative to those neighbours.", "These energies put the crystal 30 meV per atom above its competing phases of other formulas, which is within the functional's error, so it is taken as level with them, which narrows the chemical potentials' range or fixes them.", "The following capture's numbers are only for information, and aren't settled, since the energy of one of its two charges isn't. At a charge of 0 the defect can capture a hole from the valence-band top, which frees 2.30 eV. The atoms then move, by 6.2 amu^½ Å in mass-weighted distance, and give 1.02 eV to phonons, so the emission peaks at 1.28 eV. Of that relaxation, 0.11 eV is the correction for the cell's size, mostly for the ions' polarisation beyond it. The motion and its forces are only those within the cell. By the forces that set off that motion, the phonons' mean energy is 24 meV, and so the Huang–Rhys factor is 42. That makes the band 0.37 eV wide at half its height in the cold, and 0.56 eV at 300 K. The two states' parabolas cross 0.40 eV up, which is the classical barrier to capture without light. Any error in HSE06's gap passes into these energies.", "At a charge of 0 the electron is loosely trapped. In our tests such ones came out up to 1.1 eV deeper than in HSE06, so that charge's energy and levels aren't settled. That charge may be the lowest in mid-gap, so the energy there isn't settled.", "These numbers aren't settled, and are only for information. The charges that came out stable are +1, 0 and −1. With the Fermi level at the valence-band top, the formation energy came out at 2.03 eV at a charge of 0. A localised carrier's energy is from an orbital of the distorted cell without it, and moves with its band edge from r²SCAN to HSE06. Counted from the valence-band top, the runs put the level (+1/0) at 2.30 eV and the level (0/−1) at 2.78 eV. In mid-gap the formation energy came out at 1.26 eV.", "F₂ is taken as no richer than at 1000 K and 1 bar, and all else is at 0 K. With the Fermi level less than 0.27 eV above the valence-band top its energy is below zero, so it would form until it had pushed the Fermi level back.", "Only the nearest neighbours are listed, so longer bonds may be left out. HSE06 often makes so wide a gap too narrow, by a few tenths of an eV or, in the widest, by over 2 eV, so levels may lie further from one edge or both than is given, and one just inside the true gap may be missed. The edges' error also passes into the formation energies of charged states, and of those with a shallow or localised carrier."]}, "run_times": {"this_property": ["Our DFT code, r²SCAN single point, 2 runs (10 atoms): 6 s (49 k-points) and 10 s (196 k-points) on 4 vCPUs (AMD EPYC 9R45).", "Our DFT code, r²SCAN single point with band energies, 3 runs (10 atoms): from 6 s (49 k-points, bands at 3 k-points) to 13 s (49 k-points, bands at 28 k-points) on 4 vCPUs, summing to 28 s.", "Our DFT code, HSE06 single point (10 atoms, 49 k-points): 31 s on 16 vCPUs (Intel Xeon).", "Our DFT code, r²SCAN DFPT Γ-point phonons, permittivity and Born charges with their ground state (10 atoms, 100 k-points, further k-points of its own for the field's response): 3.6 min on 4 vCPUs (Intel Xeon).", "pydefect, finite-size charge corrections, 17 runs: 2 to 3 s each on 4 vCPUs (AMD EPYC), summing to 40 s.", "Its runs, timed or not, include those on the perfect crystal, and any on an element, but not those behind its hull of competing phases."]}}